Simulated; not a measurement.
{"material": "amorphous In₈₈Sn₁₂ oxide", "nominal_atomic_percent": {"In": 34.38, "O": 60.94, "Sn": 4.69}, "how_its_cells_were_made": "The learned potential PET-MAD-S 1.6 cooled 6 melts of about 99 atoms (starting temperature 3200 to 3500 K) at 70 to 660 K/ps, with its pressure corrected to DFT's, to 45% of their starting temperature, and then to 300 K in a few ps. VASP, in r²SCAN+rVV10 without spin, then relaxed each glass's atoms and volume at 0 K. Springs kept the hot anions from pairing. So fast a quench leaves more disorder than a real glass has, and the composition may really crystallise or unmix.", "cell": "Number 3 of 6. One cell's values scatter about the glass's.", "atoms_in_the_cell": {"In": 34, "O": 61, "Sn": 5}, "structure": {"method": "A learned potential's quench, last relaxed in r²SCAN+rVV10 by our DFT code.", "cubic_cell_side_angstrom": 10.992, "positions_angstrom": {"In": [[8.85, 10.43, 9.03], [4.28, 9.13, 10.1], [3.09, 0.94, 5.04], [2.15, 6.6, 1.93], [8.3, 6.41, 9.24], [2.75, 3.27, 7.45], [6.69, 0.88, 3.95], [4.89, 6.82, 4.52], [10.12, 7.43, 3.2], [7.43, 4.67, 2.67], [6.73, 0.72, 0.35], [0.11, 2.28, 10.13], [3.58, 1.43, 10.39], [7.89, 5.6, 5.78], [0.92, 2.1, 2.51], [7.91, 8.37, 0.42], [0.08, 4.97, 8.09], [1.13, 10.33, 8.1], [5.77, 1.1, 7.97], [9.95, 4.78, 0.74], [7.36, 8.76, 4.0], [10.01, 3.31, 5.07], [2.03, 4.89, 4.72], [4.18, 9.73, 2.39], [6.36, 3.74, 10.75], [5.64, 5.02, 7.96], [1.86, 8.55, 4.79], [0.4, 7.45, 10.14], [9.36, 10.98, 2.27], [6.48, 8.64, 7.48], [10.26, 8.08, 6.51], [2.95, 7.13, 7.59], [8.49, 2.89, 8.2], [5.41, 3.21, 5.39]], "O": [[1.61, 3.53, 9.17], [5.46, 4.71, 1.55], [1.57, 0.72, 9.86], [3.76, 1.64, 8.25], [1.72, 6.21, 9.03], [8.36, 10.42, 0.17], [8.05, 3.93, 4.49], [7.35, 4.59, 9.1], [3.91, 7.62, 2.72], [0.54, 3.77, 3.78], [10.46, 1.21, 3.82], [5.79, 5.25, 5.51], [1.05, 5.51, 0.5], [1.08, 4.28, 6.46], [3.29, 3.05, 5.44], [10.8, 9.54, 9.78], [2.28, 9.08, 9.54], [0.3, 0.19, 1.51], [8.88, 7.33, 5.07], [7.16, 10.61, 7.62], [3.03, 6.86, 5.44], [9.36, 5.66, 2.57], [7.85, 8.52, 9.21], [1.41, 8.45, 6.9], [7.73, 1.22, 2.17], [3.19, 10.51, 0.75], [9.95, 4.1, 9.6], [1.03, 8.27, 1.09], [7.09, 6.6, 7.46], [10.82, 9.21, 4.66], [6.88, 6.57, 0.07], [6.4, 3.05, 7.2], [5.72, 2.81, 3.4], [3.57, 6.52, 0.25], [8.37, 10.61, 4.53], [10.04, 10.02, 7.21], [8.05, 3.85, 0.92], [5.49, 8.73, 0.76], [1.04, 6.84, 3.72], [3.26, 4.93, 3.04], [2.93, 1.74, 3.02], [1.31, 0.44, 6.25], [10.76, 2.86, 1.03], [2.77, 3.16, 0.63], [9.36, 1.8, 6.3], [4.55, 4.26, 9.73], [4.66, 8.06, 8.34], [6.51, 6.78, 3.04], [7.02, 1.95, 9.62], [9.73, 1.32, 8.97], [10.17, 6.89, 8.18], [5.13, 2.05, 0.77], [6.04, 10.14, 3.04], [8.79, 8.82, 2.36], [9.54, 6.85, 10.91], [9.32, 4.47, 6.85], [5.2, 10.98, 9.87], [3.04, 10.05, 4.13], [5.23, 1.0, 5.56], [3.7, 5.16, 7.39], [5.95, 8.37, 5.46]], "Sn": [[2.69, 4.83, 10.37], [1.27, 10.09, 0.2], [10.17, 0.14, 5.5], [4.12, 3.22, 2.2], [5.31, 6.74, 1.29]]}}, "density": {"method": "The volume that VASP's r²SCAN+rVV10 gave after the learned potential's quench.", "known_error": "It was 4% from the measured density (root mean square) in 45 oxide glasses and dense films.", "g_per_cm3": 6.84}, "thermal_conductivity": {"method": "Calculated by the harmonic theory of Allen and Feldman, in r²SCAN+rVV10 without spin, by our plane-wave PAW DFT code. That relaxed the cell's atoms again at its volume, to 0.003 eV/Å, and found its force constants by perturbation theory, at 500 eV and Γ. They were interpolated to 4×4×4 wavevectors, with the long-ranged forces of the Born charges. A mode's diffusivity sums its couplings to the others by the heat flux, and we gave that sum's delta function a Gaussian's standard deviation of 1 meV, which is four spacings of the lower half of the modes. The modes have Bose–Einstein statistics, and the structure is frozen at every temperature. Anharmonicity, the long free paths of sound waves, any electrons' heat and a film's interfaces are left out.", "known_error": "It usually reads low, and it failed its check on films. For about 55 bulk oxide glasses at room temperature, it gave a median 0.8 of the measured value, and 0.65 to 1.1 for eight in ten. About a quarter of those were measured as diffusivities, which we multiplied by our own heat capacities. For 19 oxide and nitride films the median was 0.8 too, but that range was 0.5 to 1.6, and it predicted the changes between one laboratory's films no better than assuming none. In–Zn and In–Ga–Zn oxides read 0.45 to 0.75, and no oxide of Hf or Zr could be checked. Other temperatures are nearly unchecked, and the cold values can be much lower still, as Si₃N₄'s was at 100 K.", "at_300_k_w_per_m_k": 0.766, "along_x_y_and_z_at_300_k_w_per_m_k": [0.773, 0.732, 0.794], "by_temperature_w_per_m_k": {"100 K": 0.425, "150 K": 0.56, "200 K": 0.655, "250 K": 0.721, "300 K": 0.766, "400 K": 0.821, "500 K": 0.85, "600 K": 0.867}}, "dielectric_response": {"method": "Perturbation theory in r²SCAN+rVV10 by our DFT code, on a shifted 2×2×2 mesh, with the ions' part from the harmonic modes at Γ. One soft mode can dominate that part in a cell.", "known_error": "These weren't themselves checked against measurements. In 356 oxide cells both constants were a median 2% above those of a method in VASP, whose static constant erred by about 25% against measured oxides. That one was 1.6 to 1.8 times too high for five of nine films with much La or Zr, and only 0.4 to 0.6 of the four highest measured constants, those of Nb₂O₅, SrTa₂O₆, LaLuO₃ and a bismuth borate.", "electronic_dielectric_constant": 4.52, "static_dielectric_constant": 14.9, "mean_born_charges_e": {"In": 3.26, "O": -2.15, "Sn": 4.05}}, "notes_on_the_results": {"remarks": ["3 of the 6 melts showed Bragg peaks at first, and ended amorphous only when cooled again, faster."]}, "run_times": ["r²SCAN+rVV10 relaxation, perturbation theory with a field and Allen–Feldman sums in our DFT code (100 atoms): 618 s on 16 vCPUs (AMD EPYC)."]}